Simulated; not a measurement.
{"formula": "EuIn2As2", "space_group": "P6_3/mmc", "property": "sound speeds, the Debye temperature, and rough estimates of the thermal conductivity", "method": {"name": "Christoffel's equation for sound, starting from the crystal as relaxed in PBE", "program": "dft", "run_in": "PBE", "by_quantity": ["Debye temperature, longitudinal speed of sound, transverse speed of sound: PBE, from the elastic constants"], "in_general": "The elastic constants, from strained cells in the ground state's own method, give the speeds and the Debye temperature. Cahill's model gives the conductivity of a glass, and Slack's formula a rough one for the crystal, with no scattering calculated and the anharmonicity guessed from Poisson's ratio. In our test on 51 measured crystals, with r²SCAN's elastic constants, Slack's was typically off by a factor of 2.6, either way. The ground state's own program gives the stresses. Our own scripts fit the elastic constants to them, and apply the published formulas."}, "caution": "Some of these results are doubtful; see the notes after them.", "values": {"longitudinal_sound_speed_of_a_polycrystal_in_km/s": 3.56, "shear_sound_speed_of_a_polycrystal_in_km/s": 2.05, "Debye_mean_of_the_sound_speeds_in_km/s": 2.27, "highest_sound_speed_in_any_direction_in_km/s": 3.62, "lowest_sound_speed_in_any_direction_in_km/s": 1.99, "acoustic_impedance_of_a_polycrystal_in_MRayl": 22.1, "Debye_temperature_from_the_elastic_constants_in_K": 222, "least_lattice_thermal_conductivity_at_300_K_by_Cahill's_model_in_W/(m_K)": 0.44, "lattice_thermal_conductivity_at_300_K_by_Slack's_formula_in_W/(m_K)": null}, "structure": {"cell": {"a": 4.282, "c": 17.959}, "sites": [["Eu", "2a", 0, 0, 0], ["In", "4f", "1/3", "2/3", 0.171], ["As", "4f", "1/3", "2/3", 0.6039]], "relaxed_in": "PBE", "starting_structure": "a measured one from the Crystallography Open Database"}, "notes_on_the_results": {"notes": ["Sound, from the elastic constants by the DFT code's PBE: in a polycrystal 3.56 km/s lengthwise and 2.05 in shear, from a bulk modulus of 43.9 GPa, a shear modulus of 26.0 GPa and a density of 6.19 g/cm³. Its acoustic impedance is 22.1 MRayl.", "The three waves' speeds in km/s are 3.62, 2.12 and 2.03 along a; 3.42, 2.03 and 2.03 along c. Over all directions they range from 1.99 to 3.62.", "Debye temperature: 222 K, from a mean speed of 2.27 km/s, which is over the single crystal's directions and weights the slowest waves most.", "Cahill's model gives 0.44 W/(m K) at 300 K for the conductivity that its lattice would have as a glass, which is roughly the least that it could have.", "In PBE it is a metal, whose electrons carry and scatter heat, so Slack's estimate is left out.", "A strain moves atoms by up to 0.08 Å, so a constant may depend on the strain's size."]}, "run_times": {"this_calculation": ["PBE relaxation in a fixed cell for the elastic constants, 5 runs (10 atoms, 1,024 k-points, spin-polarised): from 40 s (3 steps) to 5.5 min (5 steps) on 16 vCPUs (AMD EPYC), summing to 14 min.", "PBE single point for the elastic constants (10 atoms, 1,024 k-points, spin-polarised): 87 s on 16 vCPUs (Intel Xeon).", "Together these used 4.2 vCPU-hours."]}}